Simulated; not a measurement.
{"formula": "Ba2MnTaS6", "space_group": "Fm-3m", "property": "relaxed structure and formation energy", "method": {"name": "r²SCAN", "program": "dft", "known_error": "On magnetic metals in our tests, it missed measured formation enthalpies by 0.08 eV per atom and volumes by 2% on average. Its competing phases and elements may have used any of our builds. Put on one zero, their energies agreed within 0.13 meV per atom in nine of ten, but about one magnetic run in fifty ended in another state."}, "notes": ["A learned potential took the relaxation's first steps, and DFT finished it. No distortion of lower symmetry was looked for, except any that an order of spins or orbitals brings, so the crystal may be unstable against one.", "The values with spin–orbit coupling rest on a further run, with no atom moved and the spins started along c. All the others leave it out.", "The hull is built from a list of measured and predicted phases of these elements, in the same method. Most of those were relaxed by a learned potential and then loosely by DFT, which in a few left the potential's cell as it was.", "In our tests the cohesive energies of 22 transition metals missed by 0.4 eV per atom on average, and a compound carries its elements' errors in proportion.", "The states at the Fermi level are averaged over about 0.1 eV.", "Our list of phases has no other structure of this formula, so none was compared.", "Without a U, r²SCAN can turn an insulating sulfide or selenide with moments into a metal, as r²SCAN did GaV₄S₈ in our tests, though most such metals had no gap in HSE06 either.", "r²SCAN can give a metal moments that are too large, or that the real one lacks, and can choose the wrong order."], "structure": {"cell": {"a": 9.712}, "sites": [["Ba", "8c", 0.25, 0.25, 0.25], ["Mn", "4a", 0, 0, 0], ["Ta", "4b", 0.5, 0.5, 0.5], ["S", "24e", 0.2505, 0, 0]], "relaxed_in": "r²SCAN", "before_relaxation": {"source": "a calculated one from the Open Quantum Materials Database", "space_group": "Fm-3m", "cell": {"a": 9.692}, "sites": [["Ba", "8c", 0.25, 0.25, 0.25], ["Mn", "4a", 0, 0, 0], ["Ta", "4b", 0.5, 0.5, 0.5], ["S", "24e", 0.2486, 0, 0]]}}, "values": {"formation_energy_eV_per_atom": -1.587, "energy_above_hull_meV_per_atom": 77, "cohesive_energy_eV_per_atom": 4.89, "band_gap_eV": 0.0, "states_at_fermi_level_per_eV_per_atom": 0.35, "unenhanced_sommerfeld_coefficient_mJ_per_K2_per_mol_of_atoms": 0.82, "density_g_per_cm3": 5.1, "volume_Å3_per_atom": 22.9, "magnetic_order": "antiferromagnetic", "kind_of_order_is_decided_in_this_method": true, "net_moment_μB_per_formula_unit": 0.0, "formation_energy_with_spin_orbit_eV_per_atom": -1.586, "band_gap_with_spin_orbit_eV": 0.0, "states_at_fermi_level_with_spin_orbit_per_eV_per_atom": 0.35, "dimensions_of_bonding": 3, "is_polar": false, "nearest_neighbours_Å": {"Ta–S": 2.42, "Mn–S": 2.43, "Ba–S": 3.43}, "neighbours": {"Ba": "12 S at 3.43 Å [BaS₁₂ cuboctahedron]", "Mn": "6 S at 2.43 Å [MnS₆ octahedron]", "Ta": "6 S at 2.42 Å [TaS₆ octahedron]", "S": "1 Ta at 2.42 Å, 1 Mn at 2.43 Å (Ta–S–Mn 180°) and 4 Ba at 3.43 Å"}, "lowest_mixture_of_other_formulas": [{"formula": "Ba3Ta2S8", "space_group": "P2/m", "share_of_atoms": 0.65, "formation_energy_eV_per_atom": -1.817, "structure_is_from": "the Materials Project"}, {"formula": "BaMnS3", "space_group": "Pnma", "share_of_atoms": 0.25, "formation_energy_eV_per_atom": -1.486, "structure_is_from": "OQMD"}, {"formula": "MnS", "space_group": "F-43m", "share_of_atoms": 0.1, "formation_energy_eV_per_atom": -1.12, "structure_is_from": "the Materials Project"}], "energy_above_that_mixture_meV_per_atom": 77}, "notes_on_the_results": {"notes": ["Through its 12 S, Ba shares faces with 6 Ba, 4 Mn and 4 Ta, and corners with 12 Ba. Through its 6 S, Mn shares faces with 8 Ba, and corners with 6 Ta. Through its 6 S, Ta shares faces with 8 Ba, and corners with 6 Mn.", "The formation energy is relative to bcc Ba, antiferromagnetic δ-Mn (lower in r²SCAN than its usual form), bcc Ta and orthorhombic S₈.", "The MnS in the mixture lies 45 meV per atom below its usual form, which is in space group Fm-3m (COD 9008675)."]}, "run_times": {"relaxation_and_ground_state": ["The learned potential PET-OMat, first guess at the structure, which DFT may not use (10 atoms): 11 s on 4 vCPUs (AMD EPYC).", "r²SCAN single point, 13 runs (spin-polarised): from 6 s (10 atoms, 4×4×4 k-mesh, light settings) to 16 s (20 atoms, 36 k-points, light settings) on 4 vCPUs, summing to 2.1 min.", "r²SCAN single point, 3 runs (20 atoms, spin-polarised): from 9 s (108 k-points, light settings) to 15 s (216 k-points) on 16 vCPUs (AMD EPYC), summing to 34 s.", "r²SCAN relaxation (10 atoms, 6×6×6 k-mesh, spin-polarised, 5 steps): 9 s on 16 vCPUs (Intel Xeon).", "r²SCAN single point with band energies (20 atoms, 216 k-points, bands at 78 k-points, spin-polarised): 36 s on 16 vCPUs (Intel Xeon).", "r²SCAN single point with density of states (20 atoms, 75 k-points, 600-point k-mesh for the density of states, spin-polarised): 28 s on 16 vCPUs (AMD EPYC).", "r²SCAN+SOC single point with density of states (20 atoms, 75 k-points, 600-point k-mesh for the density of states): 73 s on 16 vCPUs (AMD EPYC).", "Together these used 57 vCPU-minutes."]}}